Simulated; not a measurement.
{"formula": "Sr2GdCu2NbO8", "space_group": "I4/mcm", "property": "phonon spectrum", "method": {"name": "harmonic phonons by finite displacements in r²SCAN", "program": "Our DFT code for the forces and phonopy 4.13 for the interpolation, with our own scripts for the force constants and sums", "known_error": "In our tests of r²SCAN, 11 of 136 crystals with a measured structure had an imaginary mode, and in 7 crystals whose lowest mode was at 20i to 73i cm⁻¹, VASP's lay within 9 cm⁻¹ of it."}, "notes": ["The force constants are from frozen waves at 4 distinct wavevectors, on a superlattice that is at least 10 Å across.", "Its magnetic state has less symmetry than its space group, as has any distortion that comes with it, which can split modes, and where it makes two kinds of one named point, the softer is listed.", "The LO–TO splitting is from Born charges and ε∞ found by perturbation theory in our DFT code with PBEsol+U, on the crystal as relaxed in PBEsol+U, with a U of 7 eV on Cu, so the longitudinal modes and the highest frequency are less sure than the rest.", "The zone's boundary is listed only where a wave doubles the cell.", "The dispersion's lines are in the reciprocal axes of the conventional cell, and run from Γ up to the wave that doubles the primitive cell. A point with * is interpolated, which is least sure for the lowest branches, and can make a real mode imaginary. At ζ = 0 the longitudinal modes have their shift for that direction.", "A negative frequency is an imaginary one.", "Wavevectors q are in the reciprocal axes of the conventional cell.", "The remaining notes are on the crystal's structure and ground state.", "r²SCAN can choose the wrong magnetic order, or give one to a crystal that really has none."], "caution": "Some of these results are doubtful; see the notes after them.", "values": {"has_imaginary_modes": true, "most_imaginary_frequency_cm-1": -81, "most_imaginary_at": "Γ", "highest_frequency_cm-1": 857, "optical_frequencies_at_gamma_cm-1": [-81, -81, 71, 71, 74, 74, 82, 82, 82, 93, 104, 104, 116, 116, 117, 126, 126, 130, 131, 131, 137, 143, 143, 145, 147, 150, 150, 154, 154, 156, 166, 167, 182, 188, 193, 221, 221, 243, 272, 272, 278, 278, 281, 288, 294, 294, 295, 303, 303, 309, 309, 315, 331, 331, 365, 365, 382, 382, 409, 409, 419, 425, 434, 438, 438, 454, 505, 516, 524, 524, 554, 586, 592, 592, 595, 595, 619, 622, 623, 709, 857], "frequencies_at_zone_boundary_cm-1": {"q = (0, 0, 1)": [-80, -80, 40, 40, 46, 46, 57, 57, 74, 77, 88, 89, 89, 91, 103, 103, 116, 116, 120, 124, 124, 130, 130, 143, 145, 145, 148, 153, 153, 157, 159, 163, 163, 163, 183, 188, 194, 205, 240, 240, 243, 244, 244, 276, 276, 280, 295, 301, 301, 304, 304, 311, 311, 316, 331, 331, 365, 365, 383, 383, 404, 408, 408, 420, 422, 435, 438, 438, 452, 506, 517, 524, 524, 555, 586, 592, 592, 595, 595, 615, 625, 709, 733, 857], "q = (1/2, 1/2, 0)": [-52, -51, 54, 78, 84, 84, 86, 86, 94, 96, 97, 97, 105, 107, 110, 116, 118, 126, 128, 129, 137, 142, 143, 144, 164, 165, 166, 166, 176, 177, 183, 188, 191, 196, 197, 207, 229, 245, 253, 265, 266, 266, 277, 278, 284, 284, 291, 301, 307, 307, 307, 312, 326, 326, 336, 350, 351, 358, 360, 366, 366, 372, 428, 438, 442, 452, 472, 474, 505, 505, 507, 508, 526, 529, 575, 575, 578, 582, 582, 587, 599, 603, 815, 815], "q = (1/2, 0, 1/2)": [76, 76, 87, 87, 94, 94, 96, 96, 99, 99, 105, 105, 107, 107, 123, 123, 126, 126, 135, 135, 149, 149, 154, 154, 158, 158, 163, 163, 172, 172, 182, 182, 203, 203, 218, 218, 235, 235, 238, 238, 244, 244, 251, 251, 267, 267, 283, 283, 292, 292, 301, 301, 312, 312, 318, 318, 345, 345, 374, 374, 396, 396, 429, 429, 440, 440, 464, 464, 500, 500, 504, 504, 545, 545, 553, 553, 570, 570, 626, 626, 636, 636, 819, 819]}, "dispersion_cm-1": {"(ζ, 0, 0)": {"ζ = 0": [-81, 0, 0, 0, 63, 71, 71, 74, 82, 82, 82, 93, 100, 104, 113, 116, 117, 126, 126, 130, 131, 131, 137, 143, 143, 145, 147, 149, 150, 150, 154, 156, 166, 167, 182, 188, 193, 218, 221, 233, 243, 272, 272, 278, 281, 285, 288, 294, 294, 295, 303, 304, 309, 309, 315, 331, 365, 365, 368, 382, 409, 409, 409, 419, 425, 434, 438, 438, 454, 505, 516, 524, 552, 554, 586, 592, 592, 595, 619, 622, 623, 668, 709, 857], "ζ = 1/2*": [74, 79, 85, 90, 93, 93, 95, 97, 101, 102, 102, 104, 105, 108, 121, 126, 127, 129, 130, 135, 149, 150, 151, 155, 157, 160, 162, 164, 171, 175, 181, 182, 202, 205, 214, 226, 234, 236, 239, 239, 240, 244, 245, 259, 265, 271, 277, 283, 283, 298, 300, 307, 312, 313, 315, 324, 330, 355, 373, 373, 393, 399, 427, 432, 437, 443, 463, 465, 500, 500, 504, 504, 544, 545, 553, 553, 569, 570, 625, 626, 635, 636, 819, 819], "ζ = 1": [-80, -80, 40, 40, 46, 46, 57, 57, 74, 77, 88, 89, 89, 91, 103, 103, 116, 116, 120, 124, 124, 130, 130, 143, 145, 145, 148, 153, 153, 157, 159, 163, 163, 163, 183, 188, 194, 205, 240, 240, 243, 244, 244, 276, 276, 280, 295, 301, 301, 304, 304, 311, 311, 316, 331, 331, 365, 365, 383, 383, 404, 408, 408, 420, 422, 435, 438, 438, 452, 506, 517, 524, 524, 555, 586, 592, 592, 595, 595, 615, 625, 709, 733, 857]}, "(ζ, ζ, 0)": {"ζ = 0": [-81, 0, 0, 0, 63, 71, 71, 74, 82, 82, 82, 93, 100, 104, 113, 116, 117, 126, 126, 130, 131, 131, 137, 143, 143, 145, 147, 149, 150, 150, 154, 156, 166, 167, 182, 188, 193, 218, 221, 233, 243, 272, 272, 278, 281, 285, 288, 294, 294, 295, 303, 304, 309, 309, 315, 331, 365, 365, 368, 382, 409, 409, 409, 419, 425, 434, 438, 438, 454, 505, 516, 524, 552, 554, 586, 592, 592, 595, 619, 622, 623, 668, 709, 857], "ζ = 1/4*": [30, 62, 75, 82, 83, 84, 88, 91, 92, 100, 107, 110, 115, 116, 117, 119, 125, 126, 130, 130, 132, 133, 137, 148, 158, 160, 163, 163, 167, 167, 170, 180, 181, 200, 203, 217, 224, 228, 229, 234, 242, 253, 261, 265, 266, 278, 285, 289, 297, 303, 305, 310, 312, 315, 322, 345, 348, 358, 363, 366, 393, 406, 420, 425, 433, 436, 466, 467, 467, 483, 517, 530, 542, 553, 560, 569, 583, 586, 605, 622, 622, 626, 779, 843], "ζ = 1/2": [-52, -51, 54, 78, 84, 84, 86, 86, 94, 96, 97, 97, 105, 107, 110, 116, 118, 126, 128, 129, 137, 142, 143, 144, 164, 165, 166, 166, 176, 177, 183, 188, 191, 196, 197, 207, 229, 245, 253, 265, 266, 266, 277, 278, 284, 284, 291, 301, 307, 307, 307, 312, 326, 326, 336, 350, 351, 358, 360, 366, 366, 372, 428, 438, 442, 452, 472, 474, 505, 505, 507, 508, 526, 529, 575, 575, 578, 582, 582, 587, 599, 603, 815, 815]}, "(0, 0, ζ)": {"ζ = 0": [-81, -81, 0, 0, 0, 71, 71, 74, 74, 82, 82, 82, 93, 104, 104, 116, 116, 117, 126, 126, 130, 131, 131, 143, 143, 145, 147, 150, 150, 154, 154, 156, 160, 166, 167, 188, 188, 212, 221, 221, 243, 272, 272, 278, 278, 281, 294, 294, 295, 303, 303, 309, 309, 315, 331, 331, 365, 365, 382, 382, 409, 409, 413, 419, 425, 434, 438, 438, 454, 505, 516, 524, 524, 554, 586, 592, 592, 595, 595, 619, 622, 709, 720, 857], "ζ = 1/2*": [-81, -81, 22, 22, 39, 61, 61, 66, 66, 82, 86, 86, 92, 104, 104, 113, 116, 116, 119, 125, 125, 131, 131, 144, 144, 144, 148, 153, 153, 157, 157, 157, 158, 166, 177, 188, 189, 210, 226, 226, 243, 261, 261, 277, 277, 281, 295, 298, 298, 303, 303, 310, 310, 316, 331, 331, 365, 365, 383, 383, 409, 409, 409, 419, 423, 435, 438, 438, 453, 505, 517, 524, 524, 555, 586, 592, 592, 595, 595, 616, 624, 708, 727, 857], "ζ = 1": [-80, -80, 40, 40, 46, 46, 57, 57, 74, 77, 88, 89, 89, 91, 103, 103, 116, 116, 120, 124, 124, 130, 130, 143, 145, 145, 148, 153, 153, 157, 159, 163, 163, 163, 183, 188, 194, 205, 240, 240, 243, 244, 244, 276, 276, 280, 295, 301, 301, 304, 304, 311, 311, 316, 331, 331, 365, 365, 383, 383, 404, 408, 408, 420, 422, 435, 438, 438, 452, 506, 517, 524, 524, 555, 586, 592, 592, 595, 595, 615, 625, 709, 733, 857]}}, "density_of_states": {"bin_width_cm-1": 50, "percent_of_modes": [1, 11, 16, 13, 8, 9, 9, 5, 6, 4, 5, 5, 4, 0, 0, 0, 1, 0], "percent_imaginary": 0.3}, "mean_frequency_cm-1": null, "zero_point_energy_meV_per_atom": null, "vibrational_entropy_J_per_K_mol_atoms": null, "isochoric_heat_capacity_J_per_K_mol_atoms": null}, "structure": {"cell": {"a": 5.459, "c": 23.273}, "sites": [["Sr", "8g", 0, 0.5, 0.1], ["Gd", "4b", 0, 0.5, 0.25], ["Cu", "8f", 0, 0, 0.1803], ["Nb", "4c", 0, 0, 0], ["O", "8f", 0, 0, 0.0838], ["O", "8h", 0.183, 0.683, 0], ["O", "16l", 0.2454, 0.7454, 0.3138]], "relaxed_in": "r²SCAN", "starting_structure": "a calculated one from the Open Quantum Materials Database"}, "ground_state": {"method": "r²SCAN", "program": "our DFT code", "energy_above_hull_meV_per_atom": 2, "magnetic_order": "antiferromagnetic", "kind_of_order_is_decided_in_this_method": false}, "notes_on_the_results": {"notes": ["There are imaginary modes at 3 of the 4 wavevectors that were calculated. The lowest calculated mode is 81i cm⁻¹ at Γ. It has 53% of its kinetic energy on Nb and 41% on O, and moves the atoms mostly perpendicular to c. O moves furthest. So the crystal would distort at 0 K, unless zero-point motion prevents it. Heat can make such a structure stable, which harmonic phonons can't show.", "The optical frequencies at Γ are without the shift of the longitudinal modes, which takes none above the highest.", "The sums over the modes don't count as values, since they need every mode to be real. With every imaginary mode, which is 0.3% of all, taken as a real one of the same size, the sums over the zone give a mean frequency of 293 cm⁻¹, a zero-point energy of 54.5 meV per atom, and at 298 K an entropy of 24.1 and a heat capacity of 20.6 J/(K·mol of atoms).", "The forces are those of its calculated antiferromagnetic order at 0 K.", "The remaining notes are on the crystal's structure and ground state.", "The magnetic order is undecided, since the lowest states are too close to rank with confidence.", "Without a U, the gap in r²SCAN of a compound with moments on an open d shell can be several times too narrow."]}, "run_times": {"this_property": ["Our DFT code, r²SCAN single point, 105 runs (spin-polarised): from 47 s (28 atoms, 200 k-points) to 5.9 min (56 atoms, 100 k-points) on 16 vCPUs (AMD EPYC), summing to 7.1 h.", "Our DFT code, PBEsol+U single point, 2 runs (28 atoms, 25 k-points, spin-polarised): 28 to 31 s each on 4 vCPUs (AMD EPYC).", "Our DFT code, PBEsol+U single point (28 atoms, 147 k-points, spin-polarised): 34 s on 16 vCPUs (AMD EPYC).", "Our DFT code, PBEsol+U search for the lowest filling of the orbitals (28 atoms, 9 k-points, spin-polarised, light settings): 22 s on 4 vCPUs (AMD EPYC).", "Our DFT code, PBEsol+U relaxation (28 atoms, 25 k-points, spin-polarised, 7 steps): 28 s on 16 vCPUs (AMD EPYC).", "Our DFT code, PBEsol+U single point with band energies, 2 runs (28 atoms, 147 k-points, spin-polarised): 39 s (bands at 26 k-points) and 52 s (bands at 42 k-points) on 16 vCPUs (AMD EPYC).", "Our DFT code, PBEsol+U DFPT permittivity and Born charges with their ground state (28 atoms, 64 k-points, further k-points of its own for the field's response, spin-polarised): 2.8 min on 16 vCPUs (AMD EPYC).", "phonopy, phonon spectrum and thermal properties from given force constants (28 atoms): 8 s on 4 vCPUs (AMD EPYC).", "phonopy, phonon density of states from given force constants (28 atoms): 4 s on 4 vCPUs (AMD EPYC).", "phonopy, phonon dispersion from given force constants (28 atoms): 2 s on 4 vCPUs (AMD EPYC).", "Together these used 114 vCPU-hours."]}}